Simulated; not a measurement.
{"formula": "BaPt2Se3", "space_group": "P4_12_12", "property": "refractive index and optical absorption", "method": {"name": "r²SCAN+rVV10 by independent particles, moved to HSE06's gap, without excitons, local fields, phonons or spin–orbit coupling", "program": "dft", "known_error": "In our tests on 54 crystals with direct gaps over 1.2 eV, it missed the refractive index measured below the gap by 3% on average, while Abbe numbers were about a quarter too high, and absorption near the edge was often only half the measured."}, "notes": ["If p, d or f levels of Pt form a band edge, spin–orbit coupling mixes them, which can brighten a weak or forbidden transition, though not one that parity forbids, and can shrink the spread between polarisations.", "The onsets share the error of HSE06's gap. In our tests on nine compounds of Pd, Pt or Ir without moments, none an oxide, fluoride or chloride, HSE06 missed the measured gap by 0.3 eV on average, either way.", "Coordinates of k are in the reciprocal axes of the conventional cell.", "The remaining notes are on the crystal's structure and ground state.", "The gap in r²SCAN+rVV10 is typically 20 to 30% too narrow, by our tests."], "caution": "Some of these results are doubtful; see the notes after them.", "structure": {"cell": {"a": 7.038, "c": 12.952}, "sites": [["Ba", "4a", 0.1522, 0.1522, 0], ["Pt", "8b", 0.0068, 0.249, 0.3752], ["Se", "4a", 0.7432, 0.7432, 0], ["Se", "8b", 0.1418, 0.2565, 0.7449]], "relaxed_in": "r²SCAN+rVV10", "starting_structure": "a guess, made by putting other elements into another crystal's structure, and relaxing or resizing it with learned potentials"}, "values": {"refractive_index_at_long_wavelengths": 2.85, "electronic_permittivity": 8.13, "refractive_index_at_589_nm": 3.29, "refractive_index_at_589_nm_by_polarisation": {"across c": 3.04, "along c": 3.72}, "birefringence_at_long_wavelengths": 0.341, "birefringence_at_589_nm": 0.678, "abbe_number": null, "onset_of_direct_absorption_at_1_per_μm_eV": 2.23, "onset_above_band_gap_eV": 0.38, "onset_of_direct_absorption_at_10_per_μm_eV": 2.62, "direct_absorption_at_589_nm_per_μm": 0.38, "efficiency_of_an_ideal_solar_cell_0.5_μm_thick_by_direct_absorption_percent": 15.7}, "ground_state": {"method": "r²SCAN+rVV10", "program": "dft", "energy_above_hull_meV_per_atom": 38, "magnetic_order": "none"}, "notes_on_the_results": {"notes": ["Every transition is moved up by 0.74 eV, which makes the least direct gap 1.99 eV, as in HSE06. The band gap in HSE06 is 1.85 eV, and without phonons nothing is absorbed between the two.", "The transition across r²SCAN+rVV10's least direct gap, at a point near k = (0.3, 0, 0), is forbidden or nearly so: its Kane energy 2|p|²/m is under 0.01 eV. The first transition at that point whose mean Kane energy is 1 eV or more lies 0.85 eV higher.", "Some polarisation reaches 1 per μm at 2.17 eV, and at 2.31 eV all of them do, a spread of 0.14 eV. By axis, it is first reached at 2.31 eV across c and 2.17 eV along c.", "Up to 9 eV, the mean ε₂, smoothed by 0.1 eV, has a peak of 11 at 4.0 eV.", "Light of 589 nm lies above the direct gap, so the index there is the real part of a complex one, which we haven't tested and which can change fast with the wavelength. The mean index rises by 0.6097 from 656 to 486 nm, for an Abbe number of 3.8, which doesn't count, since the crystal absorbs at or near those wavelengths.", "Sunlight (AM1.5G) offers 18.3 mA/cm² above the band gap of 1.85 eV, of which a film 500 nm thick on a mirror, with no reflection at its front, absorbs 11.1 by direct transitions. With only the radiative loss of a perfect absorber with that gap, a film's efficiency would be 15.7%.", "The remaining notes are on the crystal's structure and ground state.", "Another structure of this formula, one built by analogy with a form of BaPt₂S₃, in space group P4_12_12 too but with its atoms arranged differently, lies 32 meV per atom below the crystal."]}, "run_times": {"this_property": ["HSE06 single point with band energies (24 atoms, 32 k-points, bands at 2 k-points): 48 s on 32 vCPUs (AMD EPYC).", "r²SCAN+rVV10 single point with independent-particle optics (24 atoms, 36 k-points, 18-point k-mesh for the optics, 363 bands, k·p interpolation between the k-points): 3.2 min on 4 vCPUs (AMD EPYC).", "r²SCAN+rVV10 single point with independent-particle optics (24 atoms, 36 k-points, 1 k-point for the optics, 97 empty bands): 2.2 min on 4 vCPUs (AMD EPYC).", "Together these used 48 vCPU-minutes."]}}